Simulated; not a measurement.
{"material": "amorphous HfO₂", "defect": "Ca in place of Hf", "method": "These results are calculated by density functional theory, in the hybrid HSE06 unless a key names another functional. The film is modelled by 6 periodic cells, with no surface, which were chosen from 12 for a low energy and a wide gap. First the learned potential PET-MAD-S 1.6 quenched them from the melt at about 70 K/ps, with springs to keep hot anions from pairing. r²SCAN then aged each by keeping whichever of over 100 local disturbances lowered it, and r²SCAN+rVV10 relaxed it to zero stress. Plain r²SCAN then relaxed its atoms once more. Each site is a random Hf atom of a cell. The film only relaxes about the defect, and isn't melted or annealed with it, so an impurity that was there during growth may be bonded otherwise. Our plane-wave PAW DFT code relaxed each charge at fixed volume and spin, first in r²SCAN (500 eV) from distorted starts and from the neighbouring charges' structures, and then in HSE06 (450 eV) from the best of those, and at some sites also from the bond that two holes make in the cell with nothing added, at Γ. Spin–orbit coupling and zero-point motion are left out. Charged cells have Kumagai and Oba's correction, and vertical levels that of Gake et al., both in our own code, with the film's dielectric constants from perturbation theory in r²SCAN, at Γ in one to three of its cells. A carrier that is trapped away from the defect gets a point charge of its own, even in a neutral cell. Where such a neutral has one pair and no spin, the defect's point charge is shifted by the dipole of the ions' moves. With a distant carrier the correction is rough, and can be off by more than the error stated below.", "known_error": "In our tests, mostly on vacancies, H and main-group guests in oxides and nitrides, a site's thermodynamic level in HSE06 moved by 0.05 eV in VASP at the same structures (root mean square), by 0.2 in a cell four times as large, and by 0.2 with 60% more starts, which moved a mean of six sites by 0.1. Most hardly moved, and a few by 1 eV or more. Those starts moved HSE06's vertical levels by 0.4 eV, and formation energies in both HSE06 and r²SCAN by 0.2, apart from two sites in Si₃N₄. Where we compared them, HSE06's gaps of such cells lay from about 1.5 eV under measured ones (SiO₂ and AlN) to about 1 over (Nb₂O₅), so whether a level near an edge is in a real film's gap isn't settled.", "check_against_measurements": "In HSE06, eleven vertical levels in amorphous oxides were 0.9 eV from measured absorption, photoemission and detrapping energies (root mean square), which misses our bar of 0.6, though an absorption also has the attraction that these leave out. The error in a change was 1.2 eV, against 2.1 for predicting none. HSE06's thermodynamic levels in two silicate glasses failed against redox potentials in melts: under 80% of pairs were in order, and changes were worse than predicting none. A melt compensates each charge and these cells don't, and the errors follow the defect's charge, by about 1 eV for each unit.", "definitions": "A level is the Fermi level at which two relaxed charges are equal in energy, whatever barrier lies between them. A vertical level keeps the atoms of its first charge, and has no attraction between electron and hole. Each method's edges are its own highest filled and lowest empty levels of the same cell with nothing added. They can be tail states, and they and the film's own traps can lie on the miscoordinated atoms that a fast quench leaves. U is the level at which a charge gains an electron less that at which it loses one. It is given only at sites where every carrier is on or beside the defect, and the spin on the Ca changes in both steps with no bond between anions made or broken, so its mean needn't be the difference of the mean levels. A carrier counts as spread if under about half of it lies in a sphere of 15 atoms' volume. So small a cell can't hold a shallow, hydrogen-like state. A state with no unpaired electron is spin-restricted. Each method has its own state of each charge, which is the lowest that it found before any correction, except that one with a spread carrier has to be 0.7 eV lower to count, and one with a carrier trapped elsewhere 0.5 eV. Charges that weren't tried can be lower, as the film itself can trap further carriers. A bond is any contact within 0.45 Å of the covalent radii's sum that no third atom bridges at over 80°. But two cations, or two anions, that have two N or O neighbours in common count as bonded only if they share a filled orbital near the gap. Formation energies have the Fermi level at the method's own valence edge, and exchange atoms with fcc Ca and hcp Hf. They leave out what the glass itself gained, where undoing the defect shows a gain. If the Ca held all the change, its formal valence would be the charge plus 4. An atom's spin or share is that in its Voronoi cell. Where a state lists contacts between the film's cations, two that have an N or O neighbour in common appear only if they share a filled orbital near the gap. A real bond can be missing from that list.", "charges_tried": ["0", "−1", "−2"], "site": "4 of 6", "place_angstrom": [8.15, 4.39, 10.36], "bonds_of_the_Hf_that_was_there_in_r2scan": "O at 2.04, O at 2.07, O at 2.08, O at 2.14, O at 2.18, O at 2.20 Å", "the_host_cells_atoms_by_number_of_bonds_in_r2scan": {"Hf": {"5": 1, "6": 12, "7": 23}, "O": {"2": 1, "3": 48, "4": 23}}, "structure_before_relaxing_made_from_the_r2scan_host": {"lattice_angstrom": [[10.731, 0.354, -0.204], [0.352, 11.184, -0.263], [-0.196, -0.263, 11.079]], "positions_angstrom": {"Hf1": [6.52, 8.17, 0.96], "Hf2": [5.05, 9.75, 4.28], "Hf3": [5.68, 4.62, 1.51], "Hf4": [9.13, 2.59, 6.93], "Hf5": [9.93, 0.0, 9.22], "Hf6": [9.82, 0.9, 3.98], "Hf7": [9.76, 9.43, 1.29], "Hf8": [4.0, 7.22, 2.78], "Hf9": [4.37, 0.43, 7.4], "Hf10": [1.1, 4.89, 3.71], "Hf11": [6.21, 9.71, 9.57], "Hf12": [2.88, 9.16, 7.96], "Hf13": [6.88, 1.65, 9.15], "Hf14": [8.8, 4.62, 2.67], "Hf15": [0.75, 5.02, 8.54], "Hf16": [2.84, 2.95, 1.49], "Hf17": [4.22, 3.53, 9.6], "Hf18": [8.93, 1.56, 1.19], "Hf19": [5.09, 0.73, 1.25], "Hf20": [7.72, 10.66, 6.11], "Hf21": [0.79, 6.07, 0.69], "Hf22": [3.02, 6.62, 5.92], "Hf23": [1.5, 8.84, 3.81], "Hf24": [3.48, 6.77, 10.52], "Hf25": [1.32, 0.41, 6.57], "Hf26": [8.81, 7.66, 9.38], "Hf27": [3.44, 3.35, 5.3], "Hf28": [8.58, 8.11, 4.08], "Hf29": [6.67, 1.88, 3.67], "Hf30": [6.2, 4.93, 4.94], "Hf31": [9.03, 5.56, 6.01], "Hf32": [1.25, 0.03, 1.23], "Hf33": [10.7, 8.42, 6.75], "Hf34": [1.67, 1.64, 9.66], "Hf35": [5.88, 6.75, 8.15], "O36": [5.63, 9.95, 0.49], "O37": [5.1, 6.67, 1.01], "O38": [7.47, 6.11, 9.5], "O39": [10.81, 1.42, 2.28], "O40": [2.19, 3.48, 8.79], "O41": [7.95, 0.95, 5.09], "O42": [9.07, 11.05, 2.36], "O43": [10.54, 1.93, 5.62], "O44": [8.76, 2.49, 3.21], "O45": [7.03, 6.04, 6.59], "O46": [2.13, 6.72, 3.82], "O47": [0.91, 9.97, 7.49], "O48": [4.83, 2.74, 2.04], "O49": [7.5, 5.55, 1.09], "O50": [7.88, 6.13, 4.14], "O51": [3.53, 10.28, 5.97], "O52": [2.49, 0.38, 8.3], "O53": [5.38, 7.78, 9.98], "O54": [5.5, 0.1, 5.78], "O55": [1.67, 4.58, 1.75], "O56": [1.22, 2.21, 0.44], "O57": [6.34, -0.13, 8.14], "O58": [2.55, 7.16, 1.2], "O59": [5.06, 2.26, 8.2], "O60": [8.18, 8.28, 2.1], "O61": [4.12, 7.58, 7.42], "O62": [6.98, 1.55, 1.65], "O63": [10.22, 4.3, 7.11], "O64": [2.44, 3.2, 3.6], "O65": [2.91, 1.73, 6.24], "O66": [9.73, 9.28, 8.5], "O67": [1.78, 5.71, 10.11], "O68": [10.23, 11.03, 0.0], "O69": [3.05, 0.75, 1.72], "O70": [9.72, 6.76, 7.74], "O71": [7.91, 3.78, 5.74], "O72": [10.1, 5.19, 10.02], "O73": [3.5, 1.85, 10.62], "O74": [8.49, 0.78, 7.7], "O75": [9.36, 9.54, 5.64], "O76": [4.84, 5.41, 3.28], "O77": [4.58, 10.01, 8.48], "O78": [1.73, 8.3, 5.84], "O79": [1.09, 10.66, 4.57], "O80": [3.34, 9.27, 3.18], "O81": [6.86, 3.97, 3.11], "O82": [3.91, 4.5, 0.41], "O83": [5.89, 0.49, 10.49], "O84": [5.64, 8.46, 2.71], "O85": [1.08, 9.51, 1.84], "O86": [5.39, 2.95, 4.89], "O87": [10.1, 4.61, 4.29], "O88": [6.19, 3.38, 10.49], "O89": [7.15, 8.39, 8.21], "O90": [10.33, 7.99, -0.09], "O91": [2.65, 8.36, 9.71], "O92": [4.42, 7.64, 4.81], "O93": [6.98, 9.12, 4.89], "O94": [10.78, 1.75, 8.21], "O95": [1.06, -0.29, 10.27], "O96": [4.49, 5.06, 6.08], "O97": [8.91, 12.51, 9.95], "O98": [8.02, 9.16, -0.31], "O99": [4.52, 5.47, 9.13], "O100": [-0.42, 8.39, 3.39], "O101": [1.52, 6.6, 7.56], "O102": [5.43, 0.21, 3.24], "O103": [2.0, 4.79, 5.6], "O104": [8.94, 3.34, 11.97], "O105": [10.29, 6.02, 2.15], "O106": [8.04, 3.32, 8.59], "O107": [10.03, 7.14, 5.25], "Ca108": [8.15, 4.39, 10.36]}}, "gap_in_hse06_ev": 5.55, "gap_in_r2scan_ev": 4.42, "levels": [{"charges": "0/−1", "above_valence_edge_in_hse06_ev": 2.1, "below_conduction_edge_in_hse06_ev": 3.45, "above_valence_edge_in_r2scan_ev": 1.26, "notes_on_hse06": ["Here a carrier lies mainly on the film's atoms beyond the defect's first neighbours at charge 0, in a trap that the film has anyway or that the defect made."]}, {"charges": "−1/−2", "above_valence_edge_in_hse06_ev": 0.77, "below_conduction_edge_in_hse06_ev": 4.78, "above_valence_edge_in_r2scan_ev": 0.07, "notes_on_hse06": ["Here the spin changes on the atoms beside the Ca, and hardly on the Ca itself."]}, {"charges": "0/−2", "above_valence_edge_in_hse06_ev": 1.44, "below_conduction_edge_in_hse06_ev": 4.12, "above_valence_edge_in_r2scan_ev": 0.67, "notes_on_hse06": ["Here a carrier lies mainly on the film's atoms beyond the defect's first neighbours at charge 0, in a trap that the film has anyway or that the defect made."]}], "vertical_levels": [{"from_charge": "−1", "to_charge": "−2", "above_valence_edge_in_hse06_ev": 2.6, "below_conduction_edge_in_hse06_ev": 2.95}], "states_in_hse06": [{"charge": "0", "unpaired_electrons": 0, "carriers": "some trapped elsewhere in the film", "lowest_of_the_charges_tried_at_fermi_levels": "below 1.44 eV", "formation_energy_in_r2scan_ev": 5.01, "correction_included_in_hse06_ev": 0.13, "bonds_of_the_added_Ca": "O at 2.16, O at 2.17, O at 2.30, O at 2.33, O at 2.46, O at 2.51 Å", "new_bonds_between_anions": ["O42–O62 at 1.44 Å"], "trapped_pairs": [{"what": "two holes, in a new bond", "mainly_on": [{"atom": "O42", "from_the_added_atom_angstrom": 5.2, "bonds": "O at 1.44, Hf at 2.29, Hf at 2.33, Hf at 2.38 Å"}, {"atom": "O62", "from_the_added_atom_angstrom": 4.7, "bonds": "O at 1.44, Hf at 2.19, Hf at 2.40 Å"}]}], "other_minima": [{"uncorrected_energy_over_this_in_hse06_ev": 0.74, "unpaired_electrons": 0, "carriers": "on or beside the defect"}, {"uncorrected_energy_over_this_in_hse06_ev": 0.97, "unpaired_electrons": 2}, {"uncorrected_energy_over_this_in_hse06_ev": 1.14, "unpaired_electrons": 2}], "unpaired_electrons_tried_in_either_method": [0, 2], "starts": {"HSE06": 5, "r²SCAN": 22}, "largest_force_ev_per_angstrom": 0.027, "relaxed_positions_of_atoms_that_moved_over_0.15_angstrom": {"Hf1": [6.58, 7.96, 0.97], "Hf2": [4.92, 9.64, 4.31], "Hf3": [5.78, 4.44, 1.61], "Hf6": [9.86, 0.7, 3.86], "Hf7": [9.66, 9.43, 1.07], "Hf12": [2.77, 9.42, 8.46], "Hf13": [6.81, 1.71, 9.36], "Hf16": [2.78, 2.78, 1.52], "Hf17": [4.17, 3.54, 9.76], "Hf18": [9.79, 1.82, 0.99], "Hf19": [5.0, 0.49, 1.31], "Hf22": [2.97, 6.77, 6.06], "Hf23": [1.38, 8.73, 3.65], "Hf25": [1.43, 0.32, 6.37], "Hf26": [8.74, 7.66, 9.23], "Hf27": [3.39, 3.51, 5.41], "Hf29": [6.26, 1.62, 3.93], "Hf32": [1.48, -0.79, 0.93], "O36": [5.68, 9.78, 0.56], "O38": [7.36, 6.24, 9.39], "O39": [11.04, 0.57, 2.14], "O41": [7.94, 0.78, 4.79], "O42": [8.77, 11.48, 1.75], "O43": [10.5, 1.68, 5.58], "O44": [9.54, 2.47, 2.97], "O48": [4.94, 2.42, 2.15], "O49": [7.45, 5.57, 1.35], "O51": [3.67, 10.34, 5.89], "O52": [2.47, 0.48, 8.19], "O54": [5.59, 0.43, 5.72], "O55": [1.49, 4.35, 1.65], "O56": [0.97, 2.0, 0.45], "O58": [2.68, 6.9, 1.22], "O59": [4.95, 2.26, 8.36], "O61": [3.9, 7.73, 7.68], "O62": [7.22, 1.09, 2.03], "O67": [1.89, 5.85, 10.04], "O68": [10.52, 10.81, -0.24], "O69": [2.98, 0.49, 1.49], "O72": [10.37, 5.19, 9.93], "O73": [3.33, 1.85, 10.69], "O74": [8.65, 0.63, 7.52], "O76": [4.96, 5.32, 3.34], "O77": [4.53, 10.21, 8.61], "O78": [1.58, 8.24, 5.61], "O79": [1.28, 10.59, 4.42], "O80": [3.24, 9.16, 3.05], "O81": [7.01, 3.68, 3.18], "O82": [3.92, 4.31, 0.65], "O83": [5.87, 0.41, 10.66], "O84": [5.66, 8.3, 2.72], "O85": [0.97, 8.77, 1.58], "O86": [5.32, 3.03, 5.04], "O88": [6.07, 3.25, 10.64], "O89": [7.06, 8.48, 8.13], "O90": [10.11, 7.82, -0.16], "O91": [2.68, 8.66, 10.33], "O94": [10.67, 1.84, 8.33], "O95": [1.21, -0.42, 10.03], "O96": [4.5, 5.22, 6.15], "O100": [-0.72, 9.22, 3.41], "O101": [1.47, 6.78, 7.62], "O102": [5.15, 0.01, 3.3], "O103": [1.96, 4.92, 5.66], "O104": [9.1, 3.47, 11.97], "O105": [10.4, 6.17, 2.21], "O106": [7.88, 3.11, 8.41], "O107": [10.0, 7.23, 5.09]}}, {"charge": "−1", "unpaired_electrons": 1, "carriers": "on or beside the defect", "formation_energy_in_r2scan_ev": 6.28, "correction_included_in_hse06_ev": 0.26, "bonds_of_the_added_Ca": "O at 2.24, O at 2.25, O at 2.27, O at 2.29, O at 2.40, O at 2.58 Å", "atoms_with_most_spin": [{"atom": "O49", "spin": 0.65, "from_the_added_atom_angstrom": 2.4, "bonds": "Hf at 2.14, Hf at 2.19, Ca at 2.40 Å"}, {"atom": "O104", "spin": 0.31, "from_the_added_atom_angstrom": 2.3, "bonds": "Hf at 2.04, Hf at 2.07, Ca at 2.27 Å"}], "other_minima": [{"uncorrected_energy_over_this_in_hse06_ev": -0.35, "unpaired_electrons": 1, "carriers": "some trapped elsewhere in the film"}, {"uncorrected_energy_over_this_in_hse06_ev": 0.17, "unpaired_electrons": 1, "carriers": "some trapped elsewhere in the film"}, {"uncorrected_energy_over_this_in_hse06_ev": 0.31, "unpaired_electrons": 1, "carriers": "some trapped elsewhere in the film"}], "unpaired_electrons_tried_in_either_method": [1], "starts": {"HSE06": 6, "r²SCAN": 13}, "largest_force_ev_per_angstrom": 0.019, "relaxed_positions_of_atoms_that_moved_over_0.15_angstrom": {"Hf5": [9.81, 0.1, 9.25], "Hf13": [6.63, 1.84, 9.34], "Hf14": [8.82, 4.58, 2.83], "Hf17": [4.05, 3.66, 9.61], "Hf19": [5.04, 0.69, 1.43], "Hf20": [7.74, 10.57, 6.24], "Hf23": [1.56, 8.77, 3.64], "Hf25": [1.46, 0.25, 6.37], "Hf34": [1.54, 1.7, 9.62], "O37": [5.28, 6.63, 0.99], "O38": [7.48, 6.3, 9.42], "O43": [10.58, 1.75, 5.69], "O49": [7.62, 5.36, 1.17], "O52": [2.4, 0.53, 8.2], "O54": [5.53, 0.0, 5.89], "O57": [6.33, 0.07, 8.26], "O59": [4.86, 2.34, 8.25], "O65": [2.98, 1.68, 6.09], "O67": [1.91, 5.8, 10.05], "O72": [10.4, 5.19, 9.98], "O73": [3.31, 2.02, 10.6], "O74": [8.69, 0.56, 7.59], "O77": [4.52, 10.15, 8.52], "O78": [1.67, 8.27, 5.65], "O79": [1.15, 10.6, 4.37], "O83": [5.67, 0.53, 10.63], "O88": [5.96, 3.38, 10.56], "O89": [7.13, 8.6, 8.12], "O91": [2.7, 8.45, 9.84], "O94": [10.48, 1.97, 8.5], "O97": [8.72, 12.53, 10.0], "O101": [1.56, 6.8, 7.58], "O104": [8.83, 3.35, 12.12], "O106": [7.75, 3.13, 8.31], "Ca108": [8.32, 4.36, 10.16]}}, {"charge": "−2", "unpaired_electrons": 0, "lowest_of_the_charges_tried_at_fermi_levels": "above 1.44 eV", "formation_energy_in_r2scan_ev": 6.35, "correction_included_in_hse06_ev": 0.67, "bonds_of_the_added_Ca": "O at 2.22, O at 2.24, O at 2.28, O at 2.34, O at 2.48, O at 2.49 Å", "unpaired_electrons_tried_in_either_method": [0], "starts": {"HSE06": 2, "r²SCAN": 9}, "largest_force_ev_per_angstrom": 0.009, "relaxed_positions_of_atoms_that_moved_over_0.15_angstrom": {"Hf1": [6.62, 8.04, 0.97], "Hf13": [6.62, 1.82, 9.41], "Hf17": [4.03, 3.66, 9.63], "Hf19": [5.07, 0.61, 1.46], "Hf20": [7.74, 10.57, 6.27], "Hf25": [1.45, 0.28, 6.42], "O36": [5.71, 9.87, 0.61], "O38": [7.46, 6.29, 9.44], "O43": [10.58, 1.79, 5.72], "O49": [7.45, 5.67, 1.27], "O54": [5.52, -0.04, 5.92], "O57": [6.36, 0.08, 8.28], "O59": [4.88, 2.33, 8.29], "O62": [6.97, 1.46, 1.77], "O72": [10.32, 5.25, 9.96], "O73": [3.32, 2.0, 10.6], "O74": [8.73, 0.53, 7.59], "O79": [1.15, 10.62, 4.43], "O83": [5.63, 0.49, 10.64], "O84": [5.75, 8.34, 2.75], "O88": [5.98, 3.39, 10.6], "O89": [7.15, 8.58, 8.14], "O94": [10.5, 1.94, 8.52], "O97": [8.7, 12.42, 10.01], "O102": [5.44, 0.16, 3.42], "O104": [8.92, 3.27, 12.12], "O106": [7.79, 3.11, 8.41]}}]}